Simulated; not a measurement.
{"formula": "Cu17Mg7O24", "space_group": "Pmm2", "property": "magnetic ground state among collinear orders", "method": {"name": "r²SCAN", "program": "dft", "known_error": "On insulators without a U in our tests, it told rightly whether a magnet has a net moment or is an antiferromagnet in 124 of 135, missed measured ordered moments by 0.4 μB on average, and gave an order to 9 of 22 that really have none. Its competing phases and elements may have used any of our builds. Put on one zero, their energies agreed within 0.13 meV per atom in nine of ten, but about one magnetic run in fifty ended in another state."}, "notes": ["The moments are spins alone, and a site's is that within a sphere whose radius is about 0.4 of its atom's shortest bond.", "A label such as Cu1 counts that element's sites, in the structure's order."], "caution": "Some of these results are doubtful; see the notes after them.", "values": {"magnetic_order": "ferrimagnetic", "kind_of_order_is_decided_in_this_method": true, "net_moment_μB_per_formula_unit": 1.0, "magnetisation_T": 0.024, "site_moments_μB": {"Cu1": 0.64, "Cu2": -0.56, "Cu3": -0.55, "Cu4": 0.57, "Cu5": 0.57, "Cu6": [0.57, -0.57], "Cu7": [0.57, -0.57], "O1": -0.13, "O2": -0.14, "O3": 0.15, "O4": 0.14, "O5": [0.22, -0.07], "O6": [0.14, -0.14], "O7": -0.03, "O9": 0.06, "O10": 0.06, "O11": [0.06, -0.06], "O12": [0.06, -0.06]}, "list_of_orders": [{"order": "the ground state's order (spins opposed in half of the Cu3–Cu6 pairs at 2.79 Å, none of the Cu3–Cu3 pairs at 3.11 Å, none of the Cu2–Cu2 pairs at 3.11 Å, none of the Cu4–Cu4 pairs at 3.13 Å, none of the Cu6–Cu6 pairs at 3.13 Å, all at 3.93 Å, all of the Cu7–Cu7 pairs at 3.97 Å and all of the Cu2–Cu4 pairs at 3.97 Å)", "energy_meV_per_magnetic_atom": -91}, {"order": "spins opposed in half of the Cu3–Cu6 pairs at 2.79 Å, none of the Cu3–Cu3 pairs at 3.11 Å, none of the Cu2–Cu2 pairs at 3.11 Å, none of the Cu4–Cu4 pairs at 3.13 Å, all of the Cu6–Cu6 pairs at 3.13 Å, all at 3.93 Å, all of the Cu7–Cu7 pairs at 3.97 Å and all of the Cu2–Cu4 pairs at 3.97 Å", "energy_meV_per_magnetic_atom": -89}, {"order": "spins opposed in half of the Cu3–Cu6 pairs at 2.79 Å, all of the Cu3–Cu3 pairs at 3.11 Å, none of the Cu2–Cu2 pairs at 3.11 Å, none of the Cu4–Cu4 pairs at 3.13 Å, all of the Cu6–Cu6 pairs at 3.13 Å, all at 3.93 Å, all of the Cu7–Cu7 pairs at 3.97 Å and all of the Cu2–Cu4 pairs at 3.97 Å", "energy_meV_per_magnetic_atom": -75}, {"order": "parallel spins", "energy_meV_per_magnetic_atom": 0}]}, "structure": {"cell": {"a": 7.964, "b": 9.4, "c": 6.392}, "sites": [["Cu", "1a", 0, 0, 0], ["Cu", "2g", 0, 0.3373, 0.1069], ["Cu", "2g", 0, 0.3371, 0.601], ["Cu", "2h", 0.5, 0.3364, 0.1063], ["Cu", "2h", 0.5, 0.3365, 0.6089], ["Cu", "4i", 0.248, 0.1639, 0.7734], ["Cu", "4i", 0.2496, 0.1639, 0.2746], ["Mg", "1a", 0, 0, 0.4992], ["Mg", "1c", 0.5, 0, 0.5008], ["Mg", "1c", 0.5, 0, 1.001], ["Mg", "2f", 0.2496, 0.5, 0.879], ["Mg", "2f", 0.2507, 0.5, 0.3786], ["O", "1b", 0, 0.5, 0.424], ["O", "1b", 0, 0.5, 0.9272], ["O", "1d", 0.5, 0.5, 0.4292], ["O", "1d", 0.5, 0.5, 0.9279], ["O", "2e", 0.2416, 0, 0.9525], ["O", "2e", 0.2503, 0, 0.4521], ["O", "2g", 0, 0.1562, 0.7377], ["O", "2g", 0, 0.1585, 0.2555], ["O", "2h", 0.5, 0.1522, 0.2435], ["O", "2h", 0.5, 0.1516, 0.749], ["O", "4i", 0.2506, 0.3468, 0.6343], ["O", "4i", 0.2504, 0.3466, 0.1341]], "relaxed_in": "r²SCAN", "starting_structure": "a calculated one from the Materials Project"}, "ground_state": {"method": "r²SCAN", "program": "dft", "energy_above_hull_meV_per_atom": 45}, "notes_on_the_results": {"notes": ["By their coarse meshes of k-points, the list's energies can be several meV off.", "Spins are opposed in half of the Cu2–Cu7 pairs at 2.79 Å and in half of the Cu4–Cu7 pairs at 2.79 Å. The pairs that O bridges at over 140° are Cu–O–Cu at 3.95 to 4.07 Å (158 to 172°), all opposed; and Cu–O–Cu at 4.40 Å (163°), all parallel.", "This is the lowest state found from 71 collinear starts. The list's distances and energies, per Cu, are from rougher runs with fewer k-points, on the structure relaxed from parallel spins. With the two compared states relaxed and with the full k-points, this state lies 105 meV per Cu below parallel spins. The list leaves out further states, from −69 up. In the list, the state at 0 is a metal.", "Without a U, the gap in r²SCAN of a compound with moments on an open d shell can be several times too narrow."]}}